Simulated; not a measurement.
{"formula": "Zn2Ga4Al5", "space_group": "P-1", "property": "Bader charges", "method": {"name": "r²SCAN, with Bader's analysis of the density", "program": "our DFT code", "known_error": "In our tests on over 100 crystals, our DFT code's and VASP's mean charges of an element differed by 0.01 e in the median, and by about 0.3 e at most, in perchlorates, where our DFT code's match a calculation with all the electrons."}, "notes": ["Sites are numbered by element in the order of the structure's list, and are given only where an element's atoms differ by 0.05 e or more.", "A Bader charge is not an oxidation state: in a salt it's usually smaller, and in an alloy it also counts how the atoms share the space.", "Our own script averages the atoms' charges, and gives any maximum of the density on a bond between two like atoms of a non-metal or metalloid to those atoms.", "Electrons between the atoms, as in an electride, count as an atom's unless the density has a maximum there.", "The remaining notes are on the crystal's structure and ground state.", "The crystal's structure is within 0.1 Å of space group C2/m."], "caution": "The crystal's structure or ground state is in some doubt; see the notes after the results.", "structure": {"cell": {"a": 2.924, "b": 4.823, "c": 13.843, "alpha": 97.2, "beta": 84.34, "gamma": 107.65}, "sites": [["Zn", "2i", 0.1082, 1.022, 0.806], ["Ga", "2i", 0.3168, 0.5453, 0.9091], ["Ga", "2i", 0.3637, 0.298, 0.5614], ["Al", "1a", 0, 0, 0], ["Al", "2i", 0.1377, 0.5415, 0.2682], ["Al", "2i", 0.3842, 0.1228, 0.3607]], "relaxed_in": "r²SCAN", "starting_structure": "a calculated one from the Alexandria database"}, "values": {"mean_charges_e": {"Zn": -0.42, "Ga": -0.51, "Al": 0.58}, "charges_of_unlike_sites_e": {"Ga1": -0.42, "Ga2": -0.6, "Al1": 0.73, "Al2": 0.46, "Al3": 0.61}, "mean_basin_volumes_Å3": {"Zn": 17.5, "Ga": 19.8, "Al": 14.0}}, "ground_state": {"method": "r²SCAN", "program": "our DFT code", "energy_above_hull_meV_per_atom": 93, "magnetic_order": "none"}, "notes_on_the_results": {"notes": ["The remaining notes are on the crystal's structure and ground state.", "The crystal's relaxation moved far from the starting structure."]}, "run_times": {"this_property": ["Our DFT code, r²SCAN single point with Bader charges (11 atoms, 540 k-points): 19 s on 16 vCPUs (AMD EPYC)."]}}